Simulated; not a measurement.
{"formula": "MgTiPd2Ga2", "space_group": "P-3m1", "property": "Bader charges", "method": {"name": "r²SCAN, with Bader's analysis of the density", "program": "our DFT code", "known_error": "In our tests on over 100 crystals, our DFT code's and VASP's mean charges of an element differed by 0.01 e in the median, and by about 0.3 e at most, in perchlorates, where our DFT code's match a calculation with all the electrons."}, "notes": ["A Bader charge is not an oxidation state: in a salt it's usually smaller, and in an alloy it also counts how the atoms share the space.", "Our own script averages the atoms' charges, and gives any maximum of the density on a bond between two like atoms of a non-metal or metalloid to those atoms.", "Electrons between the atoms, as in an electride, count as an atom's unless the density has a maximum there."], "structure": {"cell": {"a": 4.342, "c": 5.853}, "sites": [["Mg", "1a", 0, 0, 0], ["Ti", "1b", 0, 0, 0.5], ["Pd", "2d", "1/3", "2/3", 0.2595], ["Ga", "2d", "1/3", "2/3", 0.7276]], "relaxed_in": "r²SCAN", "starting_structure": "a calculated one from the Alexandria database"}, "values": {"mean_charges_e": {"Mg": 1.6, "Ti": 1.35, "Pd": -1.32, "Ga": -0.16}, "mean_basin_volumes_Å3": {"Mg": 5.8, "Ti": 11.1, "Pd": 22.6, "Ga": 16.7}}, "ground_state": {"method": "r²SCAN", "program": "our DFT code", "energy_above_hull_meV_per_atom": 59, "magnetic_order": "none"}, "run_times": {"this_property": ["Our DFT code, r²SCAN single point with Bader charges (6 atoms, 972 k-points): 20 s on 4 vCPUs (AMD EPYC)."]}}